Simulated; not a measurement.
{"formula": "Rb2AgBi", "space_group": "Cmcm", "property": "effective masses", "method": {"name": "r²SCAN+rVV10 without spin–orbit coupling or phonons, as the bare bands' conductivity masses, averaged over each edge's carriers at 300 K", "program": "The DFT code and BoltzTraP2 26.3.1", "known_error": "Without spin–orbit coupling, masses in compounds of Tl, Pb, Bi, Po or At can be far off, and in our tests on two lead chalcogenides were about four times the measured ones or more."}, "notes": ["A carrier's mass is the harmonic mean over directions.", "The distance to the next band is the least at one k-point, among the states within 0.1 eV of the edge.", "Spin–orbit coupling on its heavy atoms can change the masses markedly.", "Coordinates of k are in the reciprocal axes of the conventional cell.", "The remaining notes are on the crystal's structure and ground state.", "The gap in r²SCAN+rVV10 is typically 20 to 30% too narrow, by our tests.", "With spin–orbit coupling a gap in r²SCAN+rVV10 is usually too narrow, so it needn't be nearer the real one than the gap without."], "caution": "Some of these results are doubtful; see the notes after them.", "structure": {"cell": {"a": 11.047, "b": 8.486, "c": 6.56}, "sites": [["Rb", "8g", 0.1706, 0.3453, 0.25], ["Ag", "4a", 0, 0, 0], ["Bi", "4c", 0, 0.7367, 0.25]], "relaxed_in": "r²SCAN+rVV10", "starting_structure": "a calculated one, made by putting other elements into a structure from the Materials Project or the Crystallography Open Database and relaxing it with the learned potential PET-OMat"}, "values": {"electron_mass_mₑ": 0.21, "electron_masses_by_direction_mₑ": {"along b": 0.18, "along c": 0.21, "along a": 0.25}, "electron_density_of_states_mass_mₑ": 0.2, "effective_density_of_conduction_states_at_300_K_per_cm3": 2.3e+18, "conduction_bottom_at": "Γ", "distance_to_the_next_conduction_band_eV": 0.26, "hole_mass_mₑ": 2.6, "hole_masses_by_direction_mₑ": {"along c": 1.9, "along b": 2.3, "along a": 4.9}, "hole_density_of_states_mass_mₑ": 7.5, "effective_density_of_valence_states_at_300_K_per_cm3": 5.1e+20, "valence_top_at": "near k = (0.33, 0, 0.27)", "distance_to_the_next_valence_band_eV": 0.0}, "ground_state": {"method": "r²SCAN+rVV10", "program": "dft", "energy_above_hull_meV_per_atom": 0, "magnetic_order": "none"}, "notes_on_the_results": {"notes": ["HSE06 puts the valence top at zone-boundary point k = (1, 0, 0), so the holes' masses may differ from these."]}, "run_times": {"this_property": ["r²SCAN+rVV10 single point with band energies, 2 runs (8 atoms, 36 k-points): 10 s (bands at 1 k-point) and 13 s (bands at 39 k-points) on 4 vCPUs (Intel Xeon).", "r²SCAN+rVV10 single point with band energies, 5 runs (8 atoms, 36 k-points): from 10 s (bands at 254 k-points) to 16 s (bands at 320 k-points) on 16 vCPUs, summing to 61 s.", "BoltzTraP2, band interpolation and Boltzmann transport (8 atoms, 6 bands, 758 irreducible k-points): 22 s on 4 vCPUs (AMD EPYC).", "Together these used 19 vCPU-minutes."]}}